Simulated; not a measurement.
{"material": "amorphous Al₁O₁.₂₉N₀.₁₄ on monolayer MoTe₂", "family": "amorphous insulators on monolayer channels", "design": {"channel": "MoTe2", "host": "Al", "guest": null, "share": 0.5, "nitrogen": 0.1}, "what": "one periodic stack of amorphous Al₁O₁.₂₉N₀.₁₄ and monolayer MoTe₂, with two interfaces", "formula": "Al71Mo12H8N11O94Te24", "method": "A stack is periodic, with one perfect trigonal prismatic sheet of 12 formula units between the two faces of a film of the insulator. The film was melted and quenched alone by the learned potential PET-MAD, with every mass set to 25 u, and four hydrogens on each face, which extra anions balance (two H₂O in an oxide). Restraints kept it within 21 Å, the anions apart, and each hydrogen on an anion near its face. That potential, with D3's dispersion, laid the sheet on the film and set the stack's height. Then r²SCAN+rVV10 relaxed its atoms for up to about eight steps at Γ, and r²SCAN at one other k-point lined up the sheet and the film's middle by the potentials at their atoms. The insulator's edges are medians over 6 cells of the glass alone, which PET-MAD quenched and r²SCAN relaxed. They are from PBE0 with 1/ε∞ of exact exchange, in one snapshot of PET-MAD's zero-point and 300 K vibrations. The sheet is cut from the 2H crystal, as r²SCAN+rVV10 relaxes that. Its edges are the free sheet's in HSE06, each moved as spin–orbit coupling moves r²SCAN's. The code is our DFT code, but for the crystal, the spin–orbit shifts and the glass's ε∞, which are VASP's.", "check_against_measurements": {"summary": "This method failed its check, against 20 barriers for holes by photoemission on MoS₂ and WS₂ of one or more layers. A change of insulator was 1.31 eV off (root mean square), where 0.5 was allowed and predicting no change gives 1.28. The values were 1.0 eV off, and the worst, one each of TiO₂ and ZnO, 2.5 eV. Three changes of channel on silica were 0.95 eV off, against 0.57. Six conduction edges by internal photoemission were from 0.4 eV too low to 1.4 eV too high. These figures are from before hydrogen was tethered to the anions in the melt. The channel's gap, which the barrier for electrons subtracts, is unchecked, as are the density, the permittivity and the bonds.", "properties": {}}, "caveats": ["The barriers rest on the dipoles of the film's faces, which the potential and the assumed amount of hydrogen set, and the standard errors leave that out. The potential feels no long-range field, and nothing keeps a film unpolarised. So a stack's barriers are for the film's middle, between faces whose own can differ by 2 eV. An insulator that is grown on a sheet may meet it quite differently, and its screening of the sheet's gap isn't included.", "A stack has a gap if r²SCAN gives it over 0.3 eV at its one k-point. The others are averaged in, and the mean is unsound if they are the majority.", "By our own rule, a cell is partly crystallised if its cations' strongest Bragg peak is over half a perfect crystal's. Glassy ones have 0.15 to 0.4 of it, and some lie between.", "The hybrid's gaps of these glasses can miss those of real films by about 2 eV either way. Silica's is 9.9 eV against a measured 8.9 (Afanas'ev and Stesmans, 2000).", "The quick quench leaves defects in some films, such as molecules of water, or silicon with under four anions."], "this_stack": {"electron_barrier_ev": 1.547, "hole_barrier_ev": 3.562, "r2scan_gap_at_one_k_point_ev": 1.508}, "mean_of_all_stacks": {"electron_barrier_ev": 1.384, "hole_barrier_ev": 3.723, "percent_with_a_gap": 100.0}, "partly_crystallised": false, "strongest_bragg_peak_of_the_cations": 0.216, "closest_pair_across_without_hydrogen": {"atoms": "Te–O", "angstrom": 3.02}, "hydrogens_on_no_anion": 0, "quench_ps": 13.8, "structure_from_learned_potential": {"lattice_angstrom": [[12.271, 0.0, 0.0], [-6.135, 10.627, 0.0], [0.0, 0.0, 26.615]], "sites_fractional": [["Mo", 0.1701, 0.664, 0.0704], ["Te", 0.8389, 0.3296, 0.0031], ["Te", 0.837, 0.3301, 0.1386], ["Mo", 0.3359, 0.9961, 0.0714], ["Te", 0.0045, 0.6648, 0.0031], ["Te", 0.0028, 0.6618, 0.1385], ["Mo", 0.1692, 0.1622, 0.0711], ["Te", 0.8369, 0.8297, 0.003], ["Te", 0.8339, 0.8273, 0.1383], ["Mo", 0.3351, 0.4955, 0.0696], ["Te", 0.0028, 0.1622, 0.0038], ["Te", 0.0009, 0.1609, 0.1384], ["Mo", 0.5032, 0.8313, 0.0701], ["Te", 0.1683, 0.4961, 0.0027], ["Te", 0.1703, 0.4979, 0.1378], ["Mo", 0.5017, 0.3276, 0.0698], ["Te", 0.1693, 0.9954, 0.0038], ["Te", 0.1691, 0.9958, 0.1389], ["Mo", 0.6697, 0.6627, 0.0694], ["Te", 0.3348, 0.3276, 0.0028], ["Te", 0.3369, 0.3301, 0.1378], ["Mo", 0.8355, 0.9951, 0.071], ["Te", 0.5027, 0.6632, 0.0024], ["Te", 0.5017, 0.6632, 0.1356], ["Mo", 0.671, 0.1644, 0.0708], ["Te", 0.3363, 0.8308, 0.0028], ["Te", 0.3366, 0.8298, 0.1381], ["Mo", 0.8395, 0.4959, 0.0699], ["Te", 0.5018, 0.1602, 0.0035], ["Te", 0.5035, 0.164, 0.1384], ["Mo", 0.0023, 0.829, 0.0713], ["Te", 0.6706, 0.4942, 0.0023], ["Te", 0.671, 0.4941, 0.1351], ["Mo", 0.0033, 0.3296, 0.0712], ["Te", 0.6708, 0.9975, 0.0034], ["Te", 0.6695, 0.9972, 0.1384], ["N", 0.3304, 0.9598, 0.6228], ["O", 0.146, 0.2832, 0.6249], ["Al", 0.6213, 0.3531, 0.6886], ["N", 0.0585, 0.3362, 0.2463], ["Al", 0.7458, 0.7885, 0.597], ["O", 0.6172, 0.7721, 0.7402], ["N", 0.4315, 0.4185, 0.4938], ["N", 0.079, 0.125, 0.7282], ["O", 0.8013, 0.4708, 0.2377], ["O", 0.9314, 0.8143, 0.4613], ["O", 0.0958, 0.2501, 0.3544], ["O", 0.6604, 0.1318, 0.5501], ["O", 0.378, 0.0124, 0.8521], ["O", 0.9696, 0.5521, 0.6087], ["O", 0.3441, 0.7545, 0.4599], ["O", 0.2389, 0.1966, 0.5093], ["Al", 0.6426, 0.6603, 0.2927], ["Al", 0.046, 0.2486, 0.5721], ["O", 0.5303, 0.6108, 0.4385], ["Al", 0.8262, 0.5587, 0.7551], ["O", 0.3745, 0.1959, 0.3583], ["Al", 0.1158, 0.6999, 0.6042], ["Al", 0.8535, 0.5658, 0.5723], ["O", 0.7444, 0.9476, 0.5742], ["Al", 0.187, 0.2374, 0.7757], ["Al", 0.8996, 0.063, 0.7423], ["O", 0.8049, 0.0078, 0.4716], ["Al", 0.7746, 0.8058, 0.7251], ["O", 0.7604, 0.6506, 0.7359], ["O", 0.1342, 0.6727, 0.3853], ["O", 0.0271, 0.8206, 0.3672], ["O", 0.1316, 0.9193, 0.7938], ["O", 0.188, 0.3777, 0.5375], ["Al", 0.1533, 0.0845, 0.5576], ["O", 0.8023, 0.2909, 0.6292], ["Al", 0.2975, 0.4876, 0.7824], ["Al", 0.8007, 0.2857, 0.5616], ["Al", 0.9058, 0.458, 0.8424], ["Al", 0.2486, 0.2386, 0.3543], ["Al", 0.0151, 0.0904, 0.3322], ["O", 0.4781, 0.8516, 0.577], ["O", 0.3007, 0.3271, 0.4132], ["O", 0.4194, 0.6106, 0.8112], ["O", 0.7701, 0.4107, 0.5487], ["Al", 0.7665, 0.9362, 0.3262], ["O", 0.4027, 0.0046, 0.5056], ["O", 0.9081, 0.1763, 0.7812], ["Al", 0.5731, 0.1396, 0.4948], ["Al", 0.3778, 0.8589, 0.7448], ["Al", 0.8358, 0.3986, 0.2852], ["N", 0.7021, 0.2794, 0.4571], ["O", 0.1544, 0.557, 0.4829], ["Al", 0.997, 0.3136, 0.8127], ["O", 0.1538, 0.0958, 0.3213], ["Al", 0.7232, 0.1909, 0.8697], ["O", 0.5458, 0.3318, 0.2738], ["O", 0.3597, 0.3856, 0.3219], ["O", 0.5201, 0.6345, 0.3376], ["Al", 0.7371, 0.5353, 0.3695], ["O", 0.569, 0.0084, 0.4524], ["N", 0.3349, 0.232, 0.6765], ["O", 0.2157, 0.7422, 0.7497], ["O", 0.7407, 0.814, 0.2885], ["O", 0.2369, 0.5472, 0.7368], ["O", 0.0134, 0.4696, 0.7002], ["Al", 0.7049, 0.0099, 0.4273], ["Al", 0.4045, 0.9194, 0.4526], ["Al", 0.1103, 0.7979, 0.7503], ["O", 0.7495, 0.6068, 0.5986], ["O", 0.6009, 0.763, 0.634], ["Al", 0.3132, 0.6285, 0.6816], ["N", 0.9503, 0.3077, 0.5456], ["Al", 0.2911, 0.4488, 0.5888], ["O", 0.0388, 0.4746, 0.8057], ["O", 0.9541, 0.5613, 0.8923], ["O", 0.5756, 0.4702, 0.6715], ["O", 0.2341, 0.6838, 0.6378], ["Al", 0.6321, 0.9927, 0.5823], ["Al", 0.1211, 0.4873, 0.2739], ["O", 0.5487, 0.2209, 0.6456], ["O", 0.6998, 0.2586, 0.7163], ["O", 0.0306, 0.7831, 0.6009], ["O", 0.2775, 0.5665, 0.2854], ["Al", 0.6115, 0.8692, 0.6861], ["O", 0.3184, 0.9335, 0.4021], ["O", 0.9336, 0.6548, 0.5185], ["Al", 0.3901, 0.2699, 0.7426], ["Al", 0.5686, 0.5749, 0.501], ["O", 0.3534, 0.5191, 0.6502], ["O", 0.7586, 0.1407, 0.3812], ["Al", 0.9987, 0.8719, 0.6446], ["Al", 0.508, 0.0038, 0.8338], ["O", 0.4795, 0.8717, 0.796], ["O", 0.7929, 0.4112, 0.3511], ["O", 0.3234, 0.1383, 0.577], ["O", 0.8837, 0.2993, 0.8601], ["Al", 0.9139, 0.8394, 0.3963], ["O", 0.5706, 0.4311, 0.3835], ["O", 0.6751, 0.2677, 0.9111], ["Al", 0.4181, 0.4057, 0.6543], ["Al", 0.3984, 0.2814, 0.5372], ["Al", 0.7392, 0.6113, 0.666], ["Al", 0.461, 0.4375, 0.4262], ["Al", 0.0956, 0.5667, 0.7497], ["Al", 0.6644, 0.1745, 0.661], ["Al", 0.383, 0.0577, 0.3523], ["O", 0.0051, 0.5084, 0.3042], ["O", 0.5326, 0.1036, 0.3384], ["O", 0.5256, 0.2592, 0.5169], ["O", 0.014, 0.104, 0.5466], ["O", 0.7876, 0.4892, 0.6854], ["O", 0.0961, 0.0352, 0.625], ["Al", 0.0705, 0.3976, 0.5018], ["Al", 0.2246, 0.6273, 0.423], ["O", 0.7554, 0.6975, 0.3914], ["Al", 0.5394, 0.76, 0.7986], ["Al", 0.86, 0.9857, 0.5274], ["O", 0.8978, 0.0736, 0.29], ["O", 0.1449, 0.9474, 0.5304], ["O", 0.7143, 0.5701, 0.3075], ["Al", 0.3524, 0.5272, 0.3302], ["O", 0.6303, 0.0213, 0.8796], ["O", 0.9897, 0.6447, 0.7566], ["Al", 0.4812, 0.3384, 0.3287], ["Al", 0.7927, 0.2958, 0.4026], ["Al", 0.9741, 0.5352, 0.3706], ["O", 0.6258, 0.1599, 0.8151], ["O", 0.9727, 0.3993, 0.3993], ["O", 0.0701, 0.8763, 0.7039], ["O", 0.9026, 0.9645, 0.3685], ["Al", 0.289, 0.9583, 0.5556], ["N", 0.4344, 0.8041, 0.6909], ["O", 0.2863, 0.1668, 0.7902], ["Al", 0.9916, 0.8188, 0.5302], ["Al", 0.2981, 0.0266, 0.802], ["N", 0.8283, 0.7959, 0.6588], ["O", 0.8759, 0.8543, 0.5511], ["Al", 0.0985, 0.3624, 0.3939], ["Al", 0.0517, 0.9695, 0.7513], ["Al", 0.3796, 0.8482, 0.6332], ["Al", 0.2493, 0.3247, 0.4783], ["O", 0.1571, 0.3417, 0.8108], ["Al", 0.1606, 0.1717, 0.6649], ["Al", 0.17, 0.8336, 0.3693], ["O", 0.6938, 0.5394, 0.4833], ["O", 0.5897, 0.5674, 0.2374], ["Al", 0.6654, 0.4707, 0.2515], ["O", 0.6204, 0.0193, 0.6472], ["Al", 0.3802, 0.1249, 0.6377], ["O", 0.247, 0.9434, 0.3169], ["O", 0.8768, 0.5788, 0.4093], ["Al", 0.2779, 0.6808, 0.5211], ["Al", 0.8989, 0.4407, 0.6596], ["O", 0.3665, 0.9956, 0.7497], ["Al", 0.8521, 0.6481, 0.4628], ["Al", 0.9091, 0.2073, 0.2629], ["Al", 0.6184, 0.7169, 0.3917], ["O", 0.1063, 0.3199, 0.4545], ["O", 0.5451, 0.3137, 0.7497], ["Al", 0.6661, 0.289, 0.7771], ["O", 0.8943, 0.9165, 0.7671], ["Al", 0.5038, 0.7202, 0.5806], ["N", 0.7882, 0.2363, 0.2791], ["O", 0.3304, 0.3751, 0.7523], ["O", 0.2444, 0.517, 0.3849], ["O", 0.6644, 0.8766, 0.3861], ["O", 0.6092, 0.6936, 0.5451], ["Al", 0.6722, 0.1207, 0.3209], ["N", 0.7801, 0.4381, 0.8015], ["O", 0.6475, 0.9709, 0.3002], ["O", 0.7742, 0.9749, 0.7027], ["O", 0.3489, 0.6094, 0.5584], ["O", 0.3958, 0.3868, 0.5887], ["Al", 0.6718, 0.3824, 0.4957], ["O", 0.6526, 0.8367, 0.8465], ["O", 0.2159, 0.7666, 0.5492], ["H", 0.1968, 0.9865, 0.3101], ["H", 0.6395, 0.9558, 0.2645], ["H", 0.1279, 0.3199, 0.2349], ["H", 0.5478, 0.5776, 0.2085], ["H", 0.9007, 0.5955, 0.8993], ["H", 0.6532, 0.9542, 0.8719], ["H", 0.6015, 0.2702, 0.9006], ["H", 0.7299, 0.8351, 0.8457]]}, "structure_after_r2scan": {"lattice_angstrom": [[12.271, 0.0, 0.0], [-6.135, 10.627, 0.0], [0.0, 0.0, 26.615]], "sites_fractional": [["Mo", 0.1725, 0.6591, 0.0699], ["Te", 0.8398, 0.3214, 0.0024], ["Te", 0.8383, 0.3223, 0.1394], ["Mo", 0.3359, 0.9858, 0.0713], ["Te", 0.0043, 0.658, 0.0036], ["Te", 0.0044, 0.6545, 0.1385], ["Mo", 0.1705, 0.1559, 0.0713], ["Te", 0.8369, 0.8216, 0.0024], ["Te", 0.8335, 0.8185, 0.1396], ["Mo", 0.3357, 0.4857, 0.0691], ["Te", 0.0021, 0.1533, 0.004], ["Te", 0.0006, 0.1525, 0.1384], ["Mo", 0.5004, 0.8231, 0.0699], ["Te", 0.1679, 0.4879, 0.0027], ["Te", 0.1717, 0.4912, 0.1365], ["Mo", 0.4982, 0.3174, 0.0698], ["Te", 0.1688, 0.9876, 0.0042], ["Te", 0.1693, 0.9879, 0.1389], ["Mo", 0.6708, 0.6565, 0.0696], ["Te", 0.334, 0.3187, 0.0017], ["Te", 0.3365, 0.3224, 0.1386], ["Mo", 0.8353, 0.9844, 0.0713], ["Te", 0.5027, 0.6559, 0.0021], ["Te", 0.5008, 0.6552, 0.1349], ["Mo", 0.6722, 0.1587, 0.0709], ["Te", 0.3365, 0.8235, 0.0014], ["Te", 0.3361, 0.8216, 0.1391], ["Mo", 0.8406, 0.4864, 0.0702], ["Te", 0.501, 0.1512, 0.0035], ["Te", 0.5027, 0.1547, 0.1386], ["Mo", 0.0003, 0.8212, 0.0717], ["Te", 0.6705, 0.4862, 0.0031], ["Te", 0.6699, 0.4849, 0.1343], ["Mo", 0.0018, 0.3206, 0.0713], ["Te", 0.6713, 0.99, 0.004], ["Te", 0.6688, 0.9888, 0.138], ["N", 0.33, 0.9614, 0.6224], ["O", 0.1392, 0.2769, 0.6274], ["Al", 0.6202, 0.3541, 0.6887], ["N", 0.0578, 0.3398, 0.2468], ["Al", 0.7464, 0.7793, 0.5968], ["O", 0.6164, 0.7716, 0.7401], ["N", 0.4296, 0.4216, 0.4937], ["N", 0.0782, 0.1237, 0.7293], ["O", 0.804, 0.4753, 0.2383], ["O", 0.9322, 0.818, 0.461], ["O", 0.0957, 0.2512, 0.3552], ["O", 0.6597, 0.1366, 0.5501], ["O", 0.3789, 0.013, 0.852], ["O", 0.9682, 0.5546, 0.6088], ["O", 0.3451, 0.7579, 0.4591], ["O", 0.2374, 0.1991, 0.51], ["Al", 0.6429, 0.6618, 0.292], ["Al", 0.0457, 0.2516, 0.5742], ["O", 0.5296, 0.6121, 0.4375], ["Al", 0.8261, 0.56, 0.7557], ["O", 0.3749, 0.1977, 0.3573], ["Al", 0.1156, 0.7015, 0.6036], ["Al", 0.8529, 0.57, 0.5725], ["O", 0.7418, 0.9511, 0.573], ["Al", 0.1859, 0.238, 0.7762], ["Al", 0.8991, 0.0624, 0.7431], ["O", 0.8074, 0.0118, 0.4714], ["Al", 0.7744, 0.806, 0.7257], ["O", 0.7586, 0.65, 0.7366], ["O", 0.1347, 0.6738, 0.3852], ["O", 0.0286, 0.823, 0.3674], ["O", 0.1313, 0.9182, 0.7946], ["O", 0.1882, 0.381, 0.5393], ["Al", 0.1519, 0.0869, 0.5584], ["O", 0.8013, 0.2936, 0.6292], ["Al", 0.2975, 0.4884, 0.7826], ["Al", 0.8007, 0.2898, 0.5616], ["Al", 0.9055, 0.4592, 0.8421], ["Al", 0.2488, 0.2402, 0.354], ["Al", 0.0154, 0.0926, 0.3318], ["O", 0.4796, 0.8573, 0.5767], ["O", 0.2999, 0.325, 0.4135], ["O", 0.4191, 0.6118, 0.8113], ["O", 0.7687, 0.4145, 0.5492], ["Al", 0.7676, 0.9391, 0.326], ["O", 0.4027, 0.0078, 0.5051], ["O", 0.9096, 0.1757, 0.7826], ["Al", 0.5732, 0.1426, 0.4944], ["Al", 0.3782, 0.8592, 0.7448], ["Al", 0.8353, 0.4, 0.2852], ["N", 0.7027, 0.2819, 0.4573], ["O", 0.157, 0.5589, 0.4828], ["Al", 0.9973, 0.3144, 0.8135], ["O", 0.1541, 0.0984, 0.3209], ["Al", 0.7234, 0.1933, 0.8699], ["O", 0.5485, 0.335, 0.2735], ["O", 0.3602, 0.3882, 0.3222], ["O", 0.5206, 0.6373, 0.3371], ["Al", 0.7366, 0.536, 0.3692], ["O", 0.5699, 0.0105, 0.4526], ["N", 0.3337, 0.2318, 0.6767], ["O", 0.2164, 0.7415, 0.7503], ["O", 0.7411, 0.8154, 0.2894], ["O", 0.2369, 0.5468, 0.7364], ["O", 0.014, 0.4711, 0.6996], ["Al", 0.7062, 0.0127, 0.4274], ["Al", 0.4054, 0.923, 0.4521], ["Al", 0.1114, 0.7979, 0.7508], ["O", 0.7474, 0.6116, 0.5984], ["O", 0.6025, 0.7633, 0.6329], ["Al", 0.3122, 0.6289, 0.6811], ["N", 0.9504, 0.3105, 0.5464], ["Al", 0.3024, 0.4608, 0.5857], ["O", 0.0384, 0.4748, 0.8054], ["O", 0.9589, 0.5683, 0.8896], ["O", 0.5737, 0.4703, 0.6714], ["O", 0.2341, 0.6849, 0.6369], ["Al", 0.633, 0.9987, 0.5823], ["Al", 0.122, 0.4915, 0.2742], ["O", 0.5484, 0.2223, 0.6457], ["O", 0.6987, 0.2599, 0.7165], ["O", 0.0291, 0.7834, 0.6004], ["O", 0.2782, 0.5714, 0.2858], ["Al", 0.6118, 0.8683, 0.6856], ["O", 0.3179, 0.9363, 0.4019], ["O", 0.9315, 0.6573, 0.5181], ["Al", 0.3889, 0.2702, 0.7428], ["Al", 0.5683, 0.5772, 0.4998], ["O", 0.3517, 0.5197, 0.6491], ["O", 0.7581, 0.1422, 0.3814], ["Al", 0.9987, 0.8715, 0.6452], ["Al", 0.5092, 0.0045, 0.8343], ["O", 0.4807, 0.8733, 0.7958], ["O", 0.7924, 0.4118, 0.3515], ["O", 0.3237, 0.1401, 0.577], ["O", 0.8841, 0.301, 0.8604], ["Al", 0.9151, 0.8423, 0.3958], ["O", 0.5699, 0.4323, 0.3834], ["O", 0.678, 0.2738, 0.9103], ["Al", 0.415, 0.4056, 0.6543], ["Al", 0.3976, 0.2833, 0.537], ["Al", 0.7374, 0.6116, 0.6671], ["Al", 0.4597, 0.4382, 0.4258], ["Al", 0.0957, 0.5666, 0.7496], ["Al", 0.6646, 0.1768, 0.6611], ["Al", 0.382, 0.0593, 0.3516], ["O", 0.0049, 0.5106, 0.3048], ["O", 0.5317, 0.104, 0.3387], ["O", 0.5249, 0.2624, 0.5162], ["O", 0.0131, 0.1068, 0.5477], ["O", 0.7867, 0.4904, 0.685], ["O", 0.0966, 0.0337, 0.6255], ["Al", 0.0709, 0.3997, 0.5027], ["Al", 0.2258, 0.6291, 0.4227], ["O", 0.7564, 0.6996, 0.3919], ["Al", 0.5401, 0.7611, 0.7988], ["Al", 0.8595, 0.9885, 0.528], ["O", 0.8974, 0.0759, 0.2901], ["O", 0.1447, 0.9504, 0.5304], ["O", 0.7143, 0.5718, 0.3075], ["Al", 0.3532, 0.53, 0.3297], ["O", 0.6319, 0.0239, 0.8798], ["O", 0.9898, 0.6448, 0.7562], ["Al", 0.4818, 0.3404, 0.3279], ["Al", 0.793, 0.2976, 0.4026], ["Al", 0.9738, 0.5369, 0.3706], ["O", 0.6254, 0.1604, 0.815], ["O", 0.9725, 0.4009, 0.3997], ["O", 0.0697, 0.8757, 0.7046], ["O", 0.9035, 0.9669, 0.3683], ["Al", 0.29, 0.9643, 0.5555], ["N", 0.4346, 0.8049, 0.6903], ["O", 0.2855, 0.1675, 0.7907], ["Al", 0.9916, 0.8219, 0.5297], ["Al", 0.2976, 0.0269, 0.8024], ["N", 0.8287, 0.7947, 0.6597], ["O", 0.876, 0.8568, 0.5514], ["Al", 0.098, 0.3636, 0.3943], ["Al", 0.0514, 0.9685, 0.7523], ["Al", 0.3796, 0.8504, 0.6328], ["Al", 0.2492, 0.3264, 0.4782], ["O", 0.1577, 0.3429, 0.8117], ["Al", 0.158, 0.1693, 0.6658], ["Al", 0.1707, 0.8345, 0.3689], ["O", 0.6932, 0.5413, 0.4828], ["O", 0.59, 0.5692, 0.237], ["Al", 0.6667, 0.4737, 0.2501], ["O", 0.622, 0.0221, 0.6474], ["Al", 0.3797, 0.126, 0.6377], ["O", 0.248, 0.9421, 0.3161], ["O", 0.8767, 0.5806, 0.4092], ["Al", 0.2795, 0.685, 0.5204], ["Al", 0.8988, 0.4424, 0.6594], ["O", 0.3638, 0.9946, 0.7493], ["Al", 0.8512, 0.6516, 0.462], ["Al", 0.9085, 0.2095, 0.2628], ["Al", 0.6195, 0.7193, 0.3911], ["O", 0.1073, 0.3227, 0.4553], ["O", 0.5439, 0.3144, 0.7498], ["Al", 0.6648, 0.2897, 0.7775], ["O", 0.894, 0.9161, 0.7677], ["Al", 0.5117, 0.731, 0.5782], ["N", 0.7869, 0.2375, 0.2793], ["O", 0.3293, 0.3754, 0.7521], ["O", 0.2449, 0.518, 0.3851], ["O", 0.6654, 0.8793, 0.3863], ["O", 0.6129, 0.6973, 0.5434], ["Al", 0.6712, 0.1218, 0.3208], ["N", 0.7791, 0.4386, 0.8014], ["O", 0.647, 0.972, 0.3005], ["O", 0.7742, 0.9744, 0.703], ["O", 0.3565, 0.6173, 0.5563], ["O", 0.397, 0.3886, 0.5885], ["Al", 0.6718, 0.385, 0.4954], ["O", 0.652, 0.8369, 0.8469], ["O", 0.215, 0.7679, 0.5487], ["H", 0.1961, 0.9808, 0.3067], ["H", 0.6345, 0.9537, 0.2651], ["H", 0.1259, 0.3238, 0.2333], ["H", 0.5494, 0.5806, 0.2078], ["H", 0.9024, 0.5959, 0.9008], ["H", 0.6545, 0.9567, 0.8731], ["H", 0.596, 0.2629, 0.9043], ["H", 0.7254, 0.8286, 0.8495]]}, "definitions": "The barrier for holes is the channel's valence edge less the insulator's, and that for electrons is the insulator's conduction edge less the channel's. By our own rule, the glass's valence edge passes over one filled level for every 20 anions, which in oxides usually puts it 0.2 to 0.7 eV under the highest, and with nitrogen can put it further. Its conduction edge passes over up to as many empty levels that are spread over fewer than ten atoms.", "run_times": ["r²SCAN and HSE06 on the channel in our DFT code, 2 runs (3 to 12 atoms): 17 to 235 s each on 16 vCPUs (AMD EPYC, Intel Xeon).", "melt, quench and vibrations of the glass with PET-MAD, 6 runs (124 atoms): 1,336 to 3,092 s each on 4 vCPUs (AMD EPYC, Intel Xeon).", "r²SCAN relaxation of the glass in our DFT code, 6 runs (124 atoms): 96 to 401 s each on 16 vCPUs (AMD EPYC, Intel Xeon).", "levels of the glass in our DFT code, once with HSE06 and twice with dielectric-dependent PBE0, 6 runs (124 atoms): 102 to 258 s each on 16 vCPUs (AMD EPYC, Intel Xeon).", "melt and quench of the film with PET-MAD, 16 runs (184 atoms): 1,417 to 3,741 s each on 4 vCPUs (AMD EPYC, Intel Xeon).", "relaxation of the sheet on the film with PET-MAD and D3, 16 runs (220 atoms): 373 to 1,086 s each on 4 vCPUs (AMD EPYC, Intel Xeon).", "r²SCAN+rVV10 relaxation of the stack in our DFT code, 16 runs (220 atoms): 95 to 338 s each on 16 vCPUs (AMD EPYC, Intel Xeon)."]}